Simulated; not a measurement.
{"formula": "Rb2LaPuSe4", "space_group": "P2/m", "property": "effective masses", "method": {"name": "r²SCAN+rVV10 without spin–orbit coupling or phonons, as the bare bands' conductivity masses, averaged over each edge's carriers at 300 K", "program": "The DFT code and BoltzTraP2 26.3.1"}, "notes": ["A carrier's mass is the harmonic mean over directions.", "The distance to the next band is the least at one k-point, among the states within 0.1 eV of the edge.", "A density-of-states mass is that of one band with both spins which would hold as many carriers.", "The moments are held in their order, which a real crystal may have lost at 300 K. Another order, even of nearly the same energy, can halve or double a heavy mass.", "Values are capped at 50 mₑ. A heavier mass is only rough, and the interpolation's noise can make it far too light.", "In reality an actinide's 5f bands are much changed by spin–orbit coupling and by correlation, which are left out, so the figures for any edge that is made of them are only a rough guide.", "Coordinates of k are in the reciprocal axes of the conventional cell.", "The remaining notes are on the crystal's structure and ground state.", "A partly filled 5f shell has several states in r²SCAN, and a calculation can end in one that is up to 0.1 eV per atom above the lowest, with another gap and another ranking of the magnetic orders.", "r²SCAN puts the filled 5f levels of plutonium too high and the empty ones too low, so the real gap may be much wider than r²SCAN's.", "With spin–orbit coupling a gap in r²SCAN+rVV10 is usually too narrow, so it needn't be nearer the real one than the gap without.", "r²SCAN+rVV10 can choose the wrong magnetic order, or give one to a crystal that really has none."], "caution": "Some of these results are doubtful; see the notes after them.", "structure": {"cell": {"a": 7.609, "b": 4.374, "c": 8.263, "beta": 107.9}, "sites": [["Rb", "1a", 0, 0, 0], ["Rb", "1e", 0.5, 0.5, 0], ["La", "1f", 0, 0.5, 0.5], ["Pu", "1g", 0.5, 0, 0.5], ["Se", "2m", 0.2403, 0, 0.704], ["Se", "2n", 0.2724, 0.5, 0.2998]], "relaxed_in": "r²SCAN+rVV10", "starting_structure": "a calculated one from the Alexandria database"}, "values": {"electron_mass_mₑ": 11, "electron_masses_by_direction_mₑ": {"along b": 6.9, "at 3° from a": 9.4, "at 3° from the normal to the ab plane": "over 50"}, "electron_density_of_states_mass_mₑ": 7.2, "effective_density_of_conduction_states_at_300_K_per_cm3": 4.9e+20, "conduction_bottom_at": "zone-boundary point k = (0, 0.5, 0)", "distance_to_the_next_conduction_band_of_its_spin_eV": 0.0, "distance_to_the_conduction_bottom_of_the_other_spin_eV": 0.81, "hole_mass_mₑ": 13, "hole_masses_by_direction_mₑ": {"along a": 7.8, "along b": 11, "normal to the ab plane": "over 50"}, "hole_density_of_states_mass_mₑ": 4.6, "effective_density_of_valence_states_at_300_K_per_cm3": 2.5e+20, "valence_top_at": "Γ", "distance_to_the_next_valence_band_of_its_spin_eV": 0.0, "distance_to_the_valence_top_of_the_other_spin_eV": 1.14}, "ground_state": {"method": "r²SCAN+rVV10", "program": "dft", "energy_above_hull_meV_per_atom": 0, "magnetic_order": "ferromagnetic", "kind_of_order_is_decided_in_this_method": false}, "notes_on_the_results": {"notes": ["Electrons, whose edge lies at the zone-boundary point k = (0, 0.5, 0): 6.93 mₑ along b, 9.43 at 3° from a and over 61 at 3° from the normal to the ab plane, with a harmonic mean of 11.2. Their density-of-states mass, that of one band with both spins which would hold as many carriers as all their valleys do, is 7.21 mₑ. At the edge's own wavevector, the next band of its spin lies 0.06 eV higher. Among the states within 0.1 eV of the edge, that vertical distance falls to zero. The other spin's edge lies about 0.81 eV higher.", "Holes, whose edge lies at Γ: 7.78 mₑ along a, 11.2 along b and 79 normal to the ab plane, with a harmonic mean of 13.0. Their density-of-states mass, that of one band with both spins which would hold as many carriers as all their valleys do, is 4.60 mₑ. At the edge's own wavevector, the next band of its spin lies 0.09 eV lower. Among the states within 0.1 eV of the edge, that vertical distance falls to zero. The other spin's edge lies about 1.14 eV lower.", "HSE06 puts the conduction bottom at zone-boundary point k = (0.5, 0.5, −0.5), so the electrons' masses may differ from these.", "The gap of these bands, 0.82 eV, is well under HSE06's, 2.12, so their edges may be other states than the real ones, or have other shapes.", "The remaining notes are on the crystal's structure and ground state.", "The ground state's moments on plutonium are the spins alone, without the orbital moments that spin–orbit coupling brings. The real moments on plutonium, and their order, may be quite different, or they may vanish.", "The magnetic order is undecided, since the lowest states are too close to rank with confidence."], "on_the_method": {"known_error": "We have no test on magnets or on bands as narrow as its electrons' and holes', whose masses depend strongly on the functional, and whose real carriers often hop as small polarons."}}, "run_times": {"this_property": ["r²SCAN+rVV10 single point with band energies, 5 runs (8 atoms, 192 k-points, spin-polarised): from 78 s (bands at 89 k-points) to 1.9 min (bands at 320 k-points) on 16 vCPUs (Intel Xeon), summing to 8.2 min.", "BoltzTraP2, band interpolation and Boltzmann transport (8 atoms, 6 bands, 414 irreducible k-points): 5 s on 4 vCPUs (AMD EPYC).", "Together these used 2.2 vCPU-hours."]}}